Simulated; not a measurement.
{"formula": "Y2ScPdGa3Ge2", "space_group": "Amm2", "property": "Bader charges", "method": {"name": "r²SCAN, with Bader's analysis of the density", "program": "our DFT code", "known_error": "In our tests on over 100 crystals, our DFT code's and VASP's mean charges of an element differed by 0.01 e in the median, and by about 0.3 e at most, in perchlorates, where our DFT code's match a calculation with all the electrons."}, "notes": ["Sites are numbered by element in the order of the structure's list, and are given only where an element's atoms differ by 0.05 e or more.", "A Bader charge is not an oxidation state: in a salt it's usually smaller, and in an alloy it also counts how the atoms share the space.", "Our own script averages the atoms' charges, and gives any maximum of the density on a bond between two like atoms of a non-metal or metalloid to those atoms.", "Electrons between the atoms, as in an electride, count as an atom's unless the density has a maximum there."], "values": {"mean_charges_e": {"Y": 1.6, "Sc": 1.52, "Pd": -1.22, "Ga": -0.18, "Ge": -1.49}, "charges_of_unlike_sites_e": {"Ga1": -0.27, "Ga2": -0.13}, "mean_basin_volumes_Å3": {"Y": 15.7, "Sc": 12.1, "Pd": 21.7, "Ga": 18.3, "Ge": 25.7}}, "structure": {"cell": {"a": 4.182, "b": 11.67, "c": 7.039}, "sites": [["Y", "4d", 0, 0.206, 0], ["Sc", "2a", 0, 0, 0.3779], ["Pd", "2a", 0, 0, 0.7649], ["Ga", "2b", 0.5, 0, 0.0185], ["Ga", "4e", 0.5, 0.1201, 0.6681], ["Ge", "4e", 0.5, 0.1591, 0.2913]], "relaxed_in": "r²SCAN", "starting_structure": "a calculated one from the Open Quantum Materials Database"}, "ground_state": {"method": "r²SCAN", "program": "our DFT code", "energy_above_hull_meV_per_atom": 20, "magnetic_order": "none"}, "run_times": {"this_property": ["Our DFT code, r²SCAN single point with Bader charges (9 atoms, 480 k-points): 30 s on 4 vCPUs (AMD EPYC)."]}}